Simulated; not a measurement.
{"formula": "ScBr4", "space_group": "C2/m", "property": "spin–orbit splittings at the band edges", "method": {"name": "r²SCAN with spin–orbit coupling", "program": "dft", "known_error": "In our tests on 11 semiconductors with no atom heavier than tellurium, r²SCAN's split-off energies were typically 5% under the measured ones (in Carrier and Wei, arXiv:cond-mat/0403409), while its gaps are usually too narrow, and its spin splittings have had only one test against measurement (Sakano et al., arXiv:1205.3005)."}, "notes": ["The bands, and so the gap, were made self-consistent with spin–orbit coupling, with no atom moved.", "The crystal has an inversion, which with time reversal keeps every level twofold, so no band's spins are split.", "Coordinates of k are in the reciprocal axes of the conventional cell.", "The remaining notes are on the crystal's structure and ground state.", "The gap of a halide in r²SCAN+rVV10 is typically 25 to 35% too narrow, by our tests."], "values": {"r²SCAN_gap_without_the_coupling_eV": 2.09, "r²SCAN_gap_with_the_coupling_eV": 2.01, "valence_top_at": "near k = (0.43, 0.04, 0.01)", "conduction_bottom_at": "near k = (0.51, 0.08, 0.01)", "valence_spin_splitting_meV": 0, "valence_spin_splitting_coefficient_α_eV_Å": 0, "conduction_spin_splitting_meV": 0, "conduction_spin_splitting_coefficient_α_eV_Å": 0}, "structure": {"cell": {"a": 6.688, "b": 11.533, "c": 9.424, "beta": 100.59}, "sites": [["Sc", "4g", 0, 0.1681, 0], ["Br", "4i", 0.1045, 0, 0.8364], ["Br", "4i", 0.338, 0, 0.5238], ["Br", "8j", 0.1353, 0.3231, 0.8344]], "relaxed_in": "r²SCAN+rVV10", "starting_structure": "a calculated one from the Open Quantum Materials Database"}, "ground_state": {"method": "r²SCAN+rVV10", "program": "dft", "energy_above_hull_meV_per_atom": 54, "magnetic_order": "none"}, "notes_on_the_results": {"notes": ["Without the coupling, neither edge is a threefold level that lies clear of the other bands, so no split-off energy is given."]}, "run_times": {"this_property": ["r²SCAN single point, 2 runs (10 atoms): 8 s (24 k-points) and 23 s (135 k-points) on 4 vCPUs (Intel Xeon).", "r²SCAN single point with band energies (10 atoms, 24 k-points, bands at 64 k-points): 9 s on 16 vCPUs (Intel Xeon).", "r²SCAN single point with band energies (10 atoms, 24 k-points, bands at 12 k-points): 13 s on 4 vCPUs (Intel Xeon).", "r²SCAN+SOC single point with band energies (10 atoms, 24 k-points, with a search for the band edges over many further k-points): 10 min on 16 vCPUs (Intel Xeon).", "Together these used 2.9 vCPU-hours."]}}